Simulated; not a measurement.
{"formula": "LaIr2PdAl4", "space_group": "R-3m", "property": "relaxed structure and formation energy", "method": {"name": "r²SCAN", "program": "our DFT code", "known_error": "On alloys and other crystals with few anions or none in our tests, it missed measured formation enthalpies by 0.05 eV per atom and volumes by 1.5% on average. Its competing phases and elements may have used any of our builds. Put on one zero, their energies agreed within 0.13 meV per atom in nine of ten, but about one magnetic run in fifty ended in another state."}, "notes": ["A learned potential took the relaxation's first steps, and DFT finished it. No distortion of lower symmetry was looked for, except any that an order of spins or orbitals brings, so the crystal may be unstable against one.", "The values with spin–orbit coupling rest on a further run, with no atom moved. All the others leave it out. In our tests on six compounds, our DFT code and VASP differed by 0.01 eV per atom on average in the coupling's effect on the formation energy.", "The hull is built from a list of measured and predicted phases of these elements, in the same method. Most of those were relaxed by a learned potential and then loosely by DFT, which in a few left the potential's cell as it was.", "In our tests the cohesive energies of 22 transition metals missed by 0.4 eV per atom on average, and a compound carries its elements' errors in proportion.", "The states at the Fermi level are averaged over about 0.1 eV.", "A label such as Al1 counts that element's sites, in the structure's order.", "Our list of phases has no other structure of this formula, so none was compared."], "values": {"formation_energy_eV_per_atom": -0.867, "energy_above_hull_meV_per_atom": 75, "cohesive_energy_eV_per_atom": 5.45, "band_gap_eV": 0.0, "states_at_fermi_level_per_eV_per_atom": 0.38, "unenhanced_sommerfeld_coefficient_mJ_per_K2_per_mol_of_atoms": 0.9, "density_g_per_cm3": 8.67, "volume_Å3_per_atom": 17.66, "magnetic_order": "none", "formation_energy_with_spin_orbit_eV_per_atom": -0.856, "band_gap_with_spin_orbit_eV": 0.0, "states_at_fermi_level_with_spin_orbit_per_eV_per_atom": 0.35, "dimensions_of_bonding": 3, "is_polar": false, "nearest_neighbours_Å": {"Pd–Al": 2.51, "Ir–Al": 2.56, "La–Al": 3.18}, "neighbours": {"La": "6 Al at 3.18 Å", "Ir": "7 Al (3 at 2.56, 3 at 2.57 and 1 at 2.66 Å) and 3 Pd at 2.98 Å", "Pd": "8 Al (2 at 2.51 and 6 at 2.62 Å) and 6 Ir at 2.98 Å", "Al1": "4 Ir (3 at 2.56 and 1 at 2.66 Å), 3 Pd at 2.62 Å and 3 Al at 2.90 Å", "Al2": "1 Pd at 2.51 Å, 3 Ir at 2.57 Å, 3 Al at 2.90 Å and 3 La at 3.18 Å"}, "shortest_distances_of_other_pairs_Å": {"La–Ir": 3.75}, "lowest_mixture_of_other_formulas": [{"formula": "IrAl", "space_group": "Pm-3m", "share_of_atoms": 0.388, "formation_energy_eV_per_atom": -1.037, "structure_is_from": "the Materials Project"}, {"formula": "La3Pd4Al4", "space_group": "Immm", "share_of_atoms": 0.275, "formation_energy_eV_per_atom": -0.875, "structure_is_from": "Alexandria"}, {"formula": "La2Ir3Al9", "space_group": "Cmcm", "share_of_atoms": 0.263, "formation_energy_eV_per_atom": -0.887, "structure_is_from": "the Materials Project"}, {"formula": "LaPd2Al3", "space_group": "P6/mmm", "share_of_atoms": 0.075, "formation_energy_eV_per_atom": -0.877, "structure_is_from": "the Materials Project"}], "energy_above_that_mixture_meV_per_atom": 75}, "structure": {"cell": {"a": 4.232, "c": 27.319}, "sites": [["La", "3a", 0, 0, 0], ["Ir", "6c", 0, 0, 0.2291], ["Pd", "3b", 0, 0, 0.5], ["Al", "6c", 0, 0, 0.1318], ["Al", "6c", 0, 0, 0.4081]], "relaxed_in": "r²SCAN", "before_relaxation": {"source": "a calculated one from the Alexandria database", "space_group": "R-3m", "cell": {"a": 4.264, "c": 27.196}, "sites": [["La", "3a", 0, 0, 0], ["Ir", "6c", 0, 0, 0.2303], ["Pd", "3b", 0, 0, 0.5], ["Al", "6c", 0, 0, 0.1313], ["Al", "6c", 0, 0, 0.4068]]}}, "notes_on_the_results": {"notes": ["The formation energy is relative to double hcp La, fcc Ir, fcc Pd (ferromagnetic in r²SCAN, unlike the real metal; the moments lower that metal by about 10 meV per Pd atom) and fcc Al.", "No lower state came from starting with parallel or opposed spins."]}, "run_times": {"relaxation_and_ground_state": ["The learned potential PET-MAD, first guess at the structure, which DFT may not use (8 atoms): 10 s on 4 vCPUs (Intel Xeon).", "Our DFT code, r²SCAN single point, 7 runs (8 atoms): from 6 s (392 k-points, light settings) to 23 s (338 k-points, spin-polarised, light settings) on 4 vCPUs, summing to 90 s.", "Our DFT code, r²SCAN single point, 3 runs (16 atoms, spin-polarised, light settings): from 6 s (169 k-points) to 16 s (196 k-points) on 16 vCPUs, summing to 32 s.", "Our DFT code, r²SCAN relaxation (8 atoms, 338 k-points, 5 steps): 14 s on 16 vCPUs (AMD EPYC).", "Our DFT code, r²SCAN single point with band energies (8 atoms, 392 k-points, bands at 180 k-points): 7 s on 16 vCPUs (AMD EPYC).", "Our DFT code, r²SCAN single point with density of states (8 atoms, 196 k-points, 1,568-point k-mesh for the density of states): 19 s on 4 vCPUs (Intel Xeon).", "Our DFT code, r²SCAN+SOC single point with density of states (8 atoms, 196 k-points, 1,568-point k-mesh for the density of states): 12 s on 16 vCPUs (AMD EPYC).", "Together these used 25 vCPU-minutes."]}}